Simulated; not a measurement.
{"material": "ZrO2 with Ge on 3.12% of the cation sites and Ti on 3.12% of the cation sites, stress-free", "wanted": "its permittivity, stiffness and piezoelectric constants", "series": ["Fluorite oxides with 1 Ge on cation sites and 1 Ti on cation sites, in a cell of 32 formula units, stress-free: the host changes", "ZrO2 with 1 Ge on cation sites and 1 X on cation sites, in a cell of 32 formula units, stress-free: the element X changes", "ZrO2 with n Ge on cation sites and n Ti on cation sites, in a cell of 32 formula units, stress-free: the number n changes"], "method": "Plane-wave PAW DFT in our DFT code, at 0 K, in a neutral periodic cell of 32 formula units, Zr30GeTiO64, with a smooth cutoff centred at 570 eV (510 in HSE06). Structures were searched with the learned potential PET-MAD, and relaxed on the forces of r²SCAN+rVV10. The cations are in one fixed quasi-random arrangement. The search for the tetragonal phase leans against forms in which Hf and Zr lose their eighth bond, so such a form can lie lower. The cell's edges are relaxed and its angles held, but for the monoclinic one. Values in r²SCAN, PBEsol, LDA and HSE06 are each relaxed again in that functional, on its own lattice. Gaps are between the last filled and the first empty level on four k-points that include Γ, after a search for lower electronic states. Optical permittivities and Born charges are by perturbation theory, on k-points that our DFT code refines. The ions' harmonic response, the stiffness and the Berry phases are by finite differences on the k-point (¼, ¼, ¼), and in HSE06 on those four points.", "definitions": "Permittivities are relative and at fixed strain, stiffnesses are at fixed field, and piezoelectric constants are the proper ones. All are those of one domain, with no part from moving walls, hopping defects or a change of phase. Axes 1, 2 and 3 are x, y and z, which lie along or near each cell's a, b and c. In the polar phase a is the long axis, and c points along the polarisation as counted from the fluorite structure. The tetragonal phase has a cell like the fluorite's, and its fourfold axis is that of its largest shift, which is usually a. d33f is along c, with the plane across it clamped. A mean is a third of the trace. The effective polar frequency is that at which one vibration with all the Born charges' strength would give the ions' part of the permittivity. The shifts are means along axis 3, for a field or a strain along it, and linearity is tested only there. Coordinations are Hoppe's effective ones.", "known_errors": ["Mean errors of r²SCAN+rVV10 against measurements at room temperature, with marks that were set beforehand: monoclinic and polar fluorites' static permittivity, 17% on 4 values (mark 25%); bulk yttria-stabilised zirconia's static permittivity, 21% on 4 values (mark 20%) and 44% on 1 change with doping, which misses; doped tetragonal and cubic films' static permittivity, 41% on 6 values (mark 25%), which misses; yttria-stabilised zirconia's optical permittivity, 9% on 1 value (mark 10%).", "For HfO2 and its alloys alone, the sizes were off by these amounts: static permittivity −31 to +145% (8 values).", "For ZrO2 and its alloys alone, the sizes were off by these amounts: static permittivity −11 to +27% (6 values); optical permittivity +9% (1 value).", "Laboratories differ by up to about half on these permittivities. Stiffnesses, piezoelectric constants, strained films and uncompensated vacancies weren't checked against measurements.", "Against denser k-meshes, in one or two doped cells, the semilocal permittivities, stiffnesses and e33 moved by 0.2% at most, and the shears' e by under 2%, but the one k-point splits tetragonal HfO2's two equal principal values by up to 6%.", "In 16 polar cells VASP, along our DFT code's patterns of shifts, differed on average by 2.9% in the ions' part of ε33, 3.7% in e33 and 0.6% in C33.", "In 3 doped hafnias, the standard deviation between two or three quasi-random arrangements was 0 to 2% in the monoclinic phase's mean static permittivity, 1 to 5% in the polar one's, 18 to 39% in the tetragonal one's and 7 to 43% in e33.", "In 5 doped zirconias, the standard deviation between two or three quasi-random arrangements was 0 to 1% in the monoclinic phase's mean static permittivity, 1 to 10% in the polar one's, 2 to 7% in the tetragonal one's and 3 to 32% in e33."], "doubts": ["Some of these results are doubtful; see the notes after them."], "phases": {"polar orthorhombic (Pca2₁)": {"mean_static_permittivity": {"r²SCAN+rVV10": 27.5, "r²SCAN": 28.3, "PBEsol": 28.8, "LDA": 26.5, "HSE06": 27.2}, "static_permittivity_11_22_33": {"r²SCAN+rVV10": [21.7, 29.9, 30.8], "r²SCAN": [21.9, 31.2, 31.9], "PBEsol": [23.2, 31.8, 31.4], "LDA": [21.9, 29.1, 28.6], "HSE06": [21.1, 29.9, 30.7]}, "mean_optical_permittivity": {"r²SCAN+rVV10": 5.08, "r²SCAN": 5.05, "PBEsol": 5.55, "LDA": 5.54, "HSE06": 4.68}, "e33_C_per_m2": {"r²SCAN+rVV10": -2.04, "r²SCAN": -1.79, "PBEsol": -1.93, "LDA": -2.02, "HSE06": -1.69}, "e31_C_per_m2": {"r²SCAN+rVV10": -2.68, "r²SCAN": -2.81, "PBEsol": -2.52, "LDA": -1.88, "HSE06": -2.87}, "e32_C_per_m2": {"r²SCAN+rVV10": -2.39, "r²SCAN": -2.25, "PBEsol": -2.26, "LDA": -2.07, "HSE06": -2.09}, "e15_C_per_m2": {"r²SCAN+rVV10": -0.45, "r²SCAN": -0.5, "PBEsol": -0.46, "LDA": -0.33, "HSE06": -0.54}, "e24_C_per_m2": {"r²SCAN+rVV10": 0.9, "r²SCAN": 0.92, "PBEsol": 0.9, "LDA": 0.94, "HSE06": 0.79}, "d33_pm_per_V": {"r²SCAN+rVV10": -2.9, "r²SCAN": -2.0, "PBEsol": -2.8, "LDA": -3.5, "HSE06": -1.8}, "d31_pm_per_V": {"r²SCAN+rVV10": -7.0, "r²SCAN": -8.4, "PBEsol": -6.5, "LDA": -3.0, "HSE06": -9.1}, "d32_pm_per_V": {"r²SCAN+rVV10": -3.7, "r²SCAN": -3.1, "PBEsol": -3.5, "LDA": -3.2, "HSE06": -2.4}, "d15_pm_per_V": {"r²SCAN+rVV10": -6.6, "r²SCAN": -8.1, "PBEsol": -7.0, "LDA": -4.1, "HSE06": -9.3}, "d24_pm_per_V": {"r²SCAN+rVV10": 11.3, "r²SCAN": 12.0, "PBEsol": 12.0, "LDA": 11.7, "HSE06": 9.7}, "d33f_pm_per_V": {"r²SCAN+rVV10": -5.62, "r²SCAN": -4.79, "PBEsol": -5.49, "LDA": -5.47, "HSE06": -4.35}, "C11_C22_C33_GPa": {"r²SCAN+rVV10": [305, 364, 370], "r²SCAN": [282, 366, 375], "PBEsol": [302, 355, 358], "LDA": [358, 379, 372], "HSE06": [274, 382, 388]}, "C23_C13_C12_GPa": {"r²SCAN+rVV10": [117, 85, 109], "r²SCAN": [121, 81, 103], "PBEsol": [117, 88, 112], "LDA": [127, 112, 141], "HSE06": [127, 77, 102]}, "C44_C55_C66_GPa": {"r²SCAN+rVV10": [80, 71, 110], "r²SCAN": [78, 63, 102], "PBEsol": [75, 68, 107], "LDA": [81, 81, 119], "HSE06": [81, 58, 102]}, "Hill_bulk_and_shear_moduli_GPa": {"r²SCAN+rVV10": [183, 98], "r²SCAN": [179, 93], "PBEsol": [181, 94], "LDA": [207, 103], "HSE06": [180, 93]}, "gap_eV": {"r²SCAN+rVV10": 3.43, "r²SCAN": 3.47, "PBEsol": 3.03, "LDA": 3.03, "HSE06": 4.84}, "lattice_constants_A": {"r²SCAN+rVV10": [5.283, 5.043, 5.069], "r²SCAN": [5.305, 5.055, 5.083], "PBEsol": [5.265, 5.032, 5.058], "LDA": [5.215, 4.997, 5.018], "HSE06": [5.292, 5.039, 5.069]}, "what_explains_them_in_r²SCAN+rVV10": {"volume_per_cation_site_A3": 33.76, "density_g_per_cm3": 5.966, "by_element": {"Ge": {"coordination": 5.2, "bond_A": 1.906, "bader_charge_e": 2.51, "mean_born_charge_e": 4.44, "shift_against_O_pm_per_MV_per_cm": 0.47, "shift_against_O_pm_per_percent_of_strain": 0.04}, "Zr": {"coordination": 6.6, "bond_A": 2.139, "bader_charge_e": 2.69, "mean_born_charge_e": 5.38, "shift_against_O_pm_per_MV_per_cm": 1.06, "shift_against_O_pm_per_percent_of_strain": -1.39}, "Ti": {"coordination": 5.6, "bond_A": 1.99, "bader_charge_e": 2.36, "mean_born_charge_e": 5.36, "shift_against_O_pm_per_MV_per_cm": 1.75, "shift_against_O_pm_per_percent_of_strain": -2.68}, "O": {"coordination": 3.3, "bond_A": 2.123, "bader_charge_e": -1.34, "mean_born_charge_e": -2.67}}, "largest_shear_stress_that_the_held_shape_leaves_GPa": 0.9, "anions'_mean_polar_shift_A": 0.255, "effective_polar_frequency_per_cm": 291, "ions'_part_of_the_permittivity_33": {"linear": 25.8, "between fields of ±1 MV/cm": 25.8}, "with_the_ions_clamped": {"e33_C_per_m2": 0.63, "C33_GPa": 431}, "ions'_part_of_e33_C_per_m2": {"linear": -2.68, "between strains of ±0.5%": -2.68}}}, "tetragonal (P4₂/nmc)": {"mean_static_permittivity": {"r²SCAN+rVV10": 45.5, "r²SCAN": 50.2, "PBEsol": 48.2, "LDA": 37.3, "HSE06": 48.2}, "static_permittivity's_principal_values": {"r²SCAN+rVV10": [19.1, 57.1, 60.4], "r²SCAN": [18.8, 64.7, 67.2], "PBEsol": [20.7, 60.5, 63.6], "LDA": [22.8, 41.9, 47.2], "HSE06": [19.1, 61.0, 64.5]}, "mean_optical_permittivity": {"r²SCAN+rVV10": 5.1, "r²SCAN": 5.07, "PBEsol": 5.59, "LDA": 5.6, "HSE06": 4.72}, "gap_eV": {"r²SCAN+rVV10": 3.77, "r²SCAN": 3.8, "PBEsol": 3.35, "LDA": 3.32, "HSE06": 5.18}, "lattice_constants_A": {"r²SCAN+rVV10": [5.205, 5.071, 5.072], "r²SCAN": [5.236, 5.083, 5.082], "PBEsol": [5.179, 5.058, 5.063], "LDA": [5.097, 5.02, 5.033], "HSE06": [5.216, 5.068, 5.065]}, "share_of_Hf_and_Zr_with_eight_bonds_of_those_that_vacancies_allow": {"r²SCAN+rVV10": 1.0, "r²SCAN": 0.93, "PBEsol": 1.0, "LDA": 1.0, "HSE06": 0.9}, "no_value": {"r²SCAN+rVV10": "It's unstable against some strain, so nothing that rests on its stiffness is given."}, "what_explains_them_in_r²SCAN+rVV10": {"volume_per_cation_site_A3": 33.47, "density_g_per_cm3": 6.018, "by_element": {"Ge": {"coordination": 4.0, "bond_A": 1.793, "bader_charge_e": 2.49, "mean_born_charge_e": 3.91, "shift_against_O_pm_per_MV_per_cm": 0.44}, "Zr": {"coordination": 6.5, "bond_A": 2.146, "bader_charge_e": 2.7, "mean_born_charge_e": 5.44, "shift_against_O_pm_per_MV_per_cm": 2.24}, "Ti": {"coordination": 4.5, "bond_A": 1.914, "bader_charge_e": 2.34, "mean_born_charge_e": 5.14, "shift_against_O_pm_per_MV_per_cm": 2.99}, "O": {"coordination": 3.1, "bond_A": 2.116, "bader_charge_e": -1.34, "mean_born_charge_e": -2.69}}, "largest_shear_stress_that_the_held_shape_leaves_GPa": 0.6, "anions'_mean_tetragonal_shift_along_a_b_c_A": [0.28, 0.02, 0.07], "effective_polar_frequency_per_cm": 217, "ions'_part_of_the_permittivity_33": {"linear": 54.8, "between fields of ±1 MV/cm": 54.5}}}, "monoclinic (P2₁/c)": {"mean_static_permittivity": {"r²SCAN+rVV10": 20.5, "r²SCAN": 21.0, "PBEsol": 21.3, "LDA": 20.1, "HSE06": 20.2}, "static_permittivity's_principal_values": {"r²SCAN+rVV10": [16.7, 21.0, 23.7], "r²SCAN": [17.3, 21.4, 24.4], "PBEsol": [17.4, 21.8, 24.6], "LDA": [16.4, 20.7, 23.1], "HSE06": [16.9, 20.5, 23.1]}, "mean_optical_permittivity": {"r²SCAN+rVV10": 4.91, "r²SCAN": 4.88, "PBEsol": 5.35, "LDA": 5.35, "HSE06": 4.53}, "Hill_bulk_and_shear_moduli_GPa": {"r²SCAN+rVV10": [176, 84]}, "gap_eV": {"r²SCAN+rVV10": 3.45, "r²SCAN": 3.48, "PBEsol": 3.06, "LDA": 3.09, "HSE06": 4.86}, "lattice_constants_A": {"r²SCAN+rVV10": [5.315, 5.119, 5.185], "r²SCAN": [5.349, 5.14, 5.18], "PBEsol": [5.304, 5.112, 5.176], "LDA": [5.245, 5.069, 5.148], "HSE06": [5.338, 5.133, 5.157]}, "what_explains_them_in_r²SCAN+rVV10": {"angles_deg": [90.0, 90.0, 99.0], "volume_per_cation_site_A3": 34.84, "density_g_per_cm3": 5.781, "by_element": {"Ge": {"coordination": 5.6, "bond_A": 1.926, "bader_charge_e": 2.51, "mean_born_charge_e": 4.5, "shift_against_O_pm_per_MV_per_cm": 0.69}, "Zr": {"coordination": 6.6, "bond_A": 2.137, "bader_charge_e": 2.68, "mean_born_charge_e": 5.31, "shift_against_O_pm_per_MV_per_cm": 0.58}, "Ti": {"coordination": 5.3, "bond_A": 1.989, "bader_charge_e": 2.35, "mean_born_charge_e": 5.19, "shift_against_O_pm_per_MV_per_cm": 1.12}, "O": {"coordination": 3.3, "bond_A": 2.125, "bader_charge_e": -1.33, "mean_born_charge_e": -2.64}}, "largest_shear_stress_that_the_held_shape_leaves_GPa": 0.5, "effective_polar_frequency_per_cm": 343, "ions'_part_of_the_permittivity_33": {"linear": 16.4, "between fields of ±1 MV/cm": 16.5}}}}, "changes": {"from": "ZrO2, stress-free", "the polar phase's mean static permittivity": {"r²SCAN+rVV10": 2.5, "r²SCAN": 2.5, "PBEsol": 2.4, "LDA": 2.0, "HSE06": 2.4, "methods_agree_on_the_sign": "yes"}, "the polar phase's e33, in C/m²": {"r²SCAN+rVV10": -0.38, "r²SCAN": -0.31, "PBEsol": -0.37, "LDA": -0.24, "HSE06": -0.28, "methods_agree_on_the_sign": "yes"}, "the polar phase's d33 with its plane clamped, in pm/V": {"r²SCAN+rVV10": -1.19, "r²SCAN": -0.89, "PBEsol": -1.2, "LDA": -0.71, "HSE06": -0.79, "methods_agree_on_the_sign": "yes"}, "the tetragonal phase's mean static permittivity": {"r²SCAN+rVV10": -3.2, "r²SCAN": -6.6, "PBEsol": -3.3, "LDA": -2.9, "HSE06": -4.1, "methods_agree_on_the_sign": "yes"}, "the monoclinic phase's mean static permittivity": {"r²SCAN+rVV10": 0.7, "r²SCAN": 0.9, "PBEsol": 0.7, "LDA": 0.6, "HSE06": 1.0, "methods_agree_on_the_sign": "yes"}}, "r²SCAN+rVV10_structure_of_the_polar_phase": {"cell_A": [[10.565, 0.0, 0.0], [0.0, 10.086, 0.0], [0.0, 0.0, 10.138]], "fractional_positions": {"Ge": "0.9713 0.0053 0.9898", "Zr": "0.9843 0.9912 0.5013; 0.0113 0.7635 0.7580; 0.0194 0.7604 0.2476; 0.9824 0.4908 0.9979; 0.9889 0.4944 0.4991; 0.0115 0.2590 0.7480; 0.0151 0.2533 0.2488; 0.7607 0.9908 0.7491; 0.7696 0.9948 0.2442; 0.7360 0.7514 0.9940; 0.7357 0.7588 0.4979; 0.7681 0.4901 0.2530; 0.7327 0.2618 0.9973; 0.7371 0.2622 0.5053; 0.4894 0.9906 0.9991; 0.4866 0.9911 0.5009; 0.5103 0.7528 0.7467; 0.5185 0.7550 0.2505; 0.4830 0.4873 0.0040; 0.4851 0.4920 0.5019; 0.5140 0.2600 0.7518; 0.5185 0.2573 0.2542; 0.2639 0.9941 0.7540; 0.2697 0.9896 0.2523; 0.2372 0.7561 0.0038; 0.2326 0.7587 0.5049; 0.2616 0.4929 0.7523; 0.2637 0.4883 0.2515; 0.2338 0.2499 0.9992; 0.2354 0.2567 0.5008", "Ti": "0.7726 0.4995 0.7419", "O": "0.8571 0.8568 0.8701; 0.8837 0.8556 0.6216; 0.8644 0.8549 0.3670; 0.9113 0.8767 0.1129; 0.9261 0.5930 0.8217; 0.8155 0.5899 0.5787; 0.9325 0.5924 0.3257; 0.8212 0.5961 0.0793; 0.8540 0.3647 0.8661; 0.8877 0.3611 0.6228; 0.8673 0.3545 0.3736; 0.8857 0.3542 0.1205; 0.9319 0.0914 0.8309; 0.8203 0.0953 0.5793; 0.9334 0.0907 0.3254; 0.8213 0.0913 0.0629; 0.6100 0.8824 0.8710; 0.6348 0.8935 0.6225; 0.6165 0.8935 0.3724; 0.6484 0.8852 0.1213; 0.6832 0.6409 0.8144; 0.5656 0.6622 0.5668; 0.6834 0.6551 0.3239; 0.5691 0.6548 0.0689; 0.6051 0.3844 0.8823; 0.6418 0.3993 0.6352; 0.6172 0.3927 0.3808; 0.6362 0.3929 0.1290; 0.6785 0.1532 0.8250; 0.5690 0.1617 0.5719; 0.6877 0.1588 0.3236; 0.5728 0.1529 0.0791; 0.3592 0.8577 0.8754; 0.3841 0.8574 0.6268; 0.3666 0.8531 0.3768; 0.3991 0.8575 0.1243; 0.4287 0.5912 0.8256; 0.3187 0.5931 0.5765; 0.4335 0.5876 0.3209; 0.3167 0.5885 0.0763; 0.3577 0.3569 0.8765; 0.3857 0.3581 0.6268; 0.3656 0.3558 0.3773; 0.3861 0.3508 0.1269; 0.4316 0.0925 0.8245; 0.3181 0.0902 0.5735; 0.4359 0.0909 0.3250; 0.3199 0.0872 0.0714; 0.0980 0.9020 0.8982; 0.1326 0.8940 0.6358; 0.1154 0.8925 0.3828; 0.1588 0.8696 0.1437; 0.1774 0.6631 0.8239; 0.0661 0.6595 0.5786; 0.1809 0.6518 0.3318; 0.0693 0.6495 0.0753; 0.1085 0.3925 0.8728; 0.1365 0.3929 0.6240; 0.1144 0.3893 0.3737; 0.1351 0.3812 0.1229; 0.1811 0.1616 0.8180; 0.0672 0.1580 0.5724; 0.1836 0.1570 0.3211; 0.0652 0.1356 0.0688"}}, "notes_on_the_results": {"doubts": ["In r²SCAN+rVV10 the tetragonal cell would deform if it were wholly free, so its permittivity is only that of a held cell. The other methods weren't tested for that."]}, "run_times": ["one phase's search with PET-MAD, and its r²SCAN+rVV10 relaxations in our DFT code, 6 runs (96 atoms): 160 to 407 s each on 8 vCPUs (AMD EPYC, Intel Xeon).", "r²SCAN+rVV10 relaxations and responses to fields and strains, for 3 phases, in our DFT code (96 atoms): 2,904 s on 16 vCPUs (AMD EPYC).", "the phases relaxed again in r²SCAN, in our DFT code, with steps from PET-MAD (96 atoms): 168 s on 8 vCPUs (AMD EPYC).", "r²SCAN relaxations and responses to fields and strains, for 3 phases, in our DFT code (96 atoms): 1,783 s on 16 vCPUs (Intel Xeon).", "the phases relaxed again in PBEsol, in our DFT code, with steps from PET-MAD (96 atoms): 118 s on 8 vCPUs (AMD EPYC).", "PBEsol relaxations and responses to fields and strains, for 3 phases, in our DFT code (96 atoms): 1,280 s on 16 vCPUs (Intel Xeon).", "the phases relaxed again in LDA, in our DFT code, with steps from PET-MAD (96 atoms): 250 s on 8 vCPUs (AMD EPYC).", "LDA relaxations and responses to fields and strains, for 3 phases, in our DFT code (96 atoms): 1,063 s on 16 vCPUs (AMD EPYC).", "HSE06 relaxations and responses to fields and strains, for 3 phases, in our DFT code (96 atoms): 356 s on one H100."]}